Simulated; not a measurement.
{"formula": "TiAl5", "space_group": "P6_322", "property": "orbital make-up of the electronic states", "method": {"name": "r²SCAN, with Löwdin's projections of the states", "program": "our DFT code", "known_error": "In our tests on 61 crystals, our DFT code and VASP agreed within 0.05 eV on a centre and 1 point on a share nine times in ten, but another choice of orbitals often changes a share by 10 to 60% of itself, and typically moves a centre by 0.1 eV, or by 0.3 for an early metal's d and 0.7 for a metal's p."}, "notes": ["Our DFT code projects the states on free atoms' orbitals, made orthogonal by Löwdin's method, and our own script averages over energy, so counts and shares are approximate.", "A shell's centre is the mean energy of the middle 80% of its filled states, over all its element's atoms, and its marks are the means around their 10% and 90% points. Its count includes its share of the bonds, so a formally empty shell has one too.", "Energies are from the Fermi level, and states are counted down to −17 eV. A shell may have gaps between its marks, so its centre is a mean and needn't be a level. Weight in a distant band can pull a mark far out, and the centre too.", "Densities of states are of both spins, and are converged to about 5%, except beside narrow peaks and in dips. Those at the Fermi level are averaged over about 0.1 eV, so beside a steep edge they take in its tail.", "The rest of the states lies in shells that aren't named, such as most elements' outer s, or in no orbital, as between the atoms. Most metals' empty p shells aren't projected on, so their neighbours' counts and shares take in part of that weight.", "The remaining notes are on the crystal's structure and ground state.", "r²SCAN can give a metal moments that are too large, or that the real one lacks, and can choose the wrong order."], "values": {"filled_shells": {"Ti 3d": {"electrons_per_atom": 3.1, "centre_eV": -1.32, "lower_mark_eV": -4.3, "upper_mark_eV": -0.2}, "Al 3p": {"electrons_per_atom": 2.1, "centre_eV": -3.92, "lower_mark_eV": -8.2, "upper_mark_eV": -0.7}}, "states_at_the_fermi_level_per_eV_per_atom": 0.4, "mean_states_per_eV_per_atom_in_ranges_from_the_fermi_level": {"−1.5 to 0 eV": 0.58, "−0.3 to 0 eV": 0.51, "0 to 0.3 eV": 0.39, "0 to 1.5 eV": 0.36}, "shares_at_the_fermi_level_percent": {"Ti 3d": 41, "Al 3p": 38, "the rest": 21}, "states_at_the_fermi_level_per_eV_per_atom_of_its_element": {"Ti 3d": 0.99, "Al 3p": 0.18}}, "structure": {"cell": {"a": 4.923, "c": 9.121}, "sites": [["Ti", "2c", "1/3", "2/3", 0.25], ["Al", "2b", 0, 0, 0.25], ["Al", "2d", "1/3", "2/3", 0.75], ["Al", "6g", 0.666, 0, 0]], "relaxed_in": "r²SCAN", "starting_structure": "a calculated one from the Alexandria database"}, "ground_state": {"method": "r²SCAN", "program": "our DFT code", "energy_above_hull_meV_per_atom": 89, "magnetic_order": "ferromagnetic"}, "notes_on_the_results": {"notes": ["Within 1.5 eV of the Fermi level the density of states, per eV and atom and averaged over about 0.1 eV, is highest (0.72) at −0.55 eV. It stays above half of that from −1.83 to +0.78 eV, which reaches beyond those 1.5 eV. Within 1.5 eV of the Fermi level it is lowest (0.29) at +1.20 eV."]}, "run_times": {"this_property": ["Our DFT code, r²SCAN single point with density of states (12 atoms, 256 k-points, 2,048-point k-mesh for the density of states, spin-polarised): 45 s on 16 vCPUs (Intel Xeon)."]}}